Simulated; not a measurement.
{"formula": "Cu2MgTiSe4", "space_group": "I-42m", "property": "relaxed structure and formation energy", "method": {"name": "r²SCAN", "program": "dft", "known_error": "On compounds other than oxides and halides in our tests, it missed measured formation enthalpies by 0.06 eV per atom and volumes by 1.6% on average. Its competing phases and elements may have used any of our builds. Put on one zero, their energies agreed within 0.13 meV per atom in nine of ten, but about one magnetic run in fifty ended in another state."}, "notes": ["A learned potential took the relaxation's first steps, and DFT finished it. No distortion of lower symmetry was looked for, except any that an order of spins or orbitals brings, so the crystal may be unstable against one.", "The hull is built from a list of measured and predicted phases of these elements, in the same method. Most of those were relaxed by a learned potential and then loosely by DFT, which in a few left the potential's cell as it was.", "In our tests the cohesive energies of 22 transition metals missed by 0.4 eV per atom on average, and a compound carries its elements' errors in proportion.", "Our list of phases has no other structure of this formula, so none was compared.", "r²SCAN puts Cu's and Ag's filled d levels too high, so such a compound's gap is typically 0.6 to 1.1 eV too narrow, and can close."], "values": {"formation_energy_eV_per_atom": -0.868, "energy_above_hull_meV_per_atom": 73, "cohesive_energy_eV_per_atom": 3.9, "band_gap_eV": 0.87, "gap_is_direct": true, "least_direct_gap_eV": 0.87, "density_g_per_cm3": 4.69, "volume_Å3_per_atom": 22.81, "magnetic_order": "none", "dimensions_of_bonding": 3, "is_polar": false, "nearest_neighbours_Å": {"Ti–Se": 2.41, "Cu–Se": 2.42, "Mg–Se": 2.58}, "neighbours": {"Cu": "4 Se at 2.42 Å [CuSe₄ tetrahedron, angles 107 to 114°]", "Mg": "4 Se at 2.58 Å [MgSe₄ tetrahedron]", "Ti": "4 Se at 2.41 Å [TiSe₄ tetrahedron]", "Se": "1 Ti at 2.41 Å, 2 Cu at 2.42 Å and 1 Mg at 2.58 Å"}, "shortest_distances_of_other_pairs_Å": {"Cu–Mg": 3.99, "Cu–Ti": 3.99}, "lowest_mixture_of_other_formulas": [{"formula": "Cu2TiSe3", "space_group": "C2/m", "share_of_atoms": 0.75, "formation_energy_eV_per_atom": -0.763, "structure_is_by_analogy": true}, {"formula": "MgSe", "space_group": "P6_3mc", "share_of_atoms": 0.25, "formation_energy_eV_per_atom": -1.473, "structure_is_from": "the Materials Project"}], "energy_above_that_mixture_meV_per_atom": 73}, "structure": {"cell": {"a": 5.737, "c": 11.089}, "sites": [["Cu", "4d", 0, 0.5, 0.25], ["Mg", "2a", 0, 0, 0], ["Ti", "2b", 0, 0, 0.5], ["Se", "8i", 0.2377, 0.2377, 0.3691]], "relaxed_in": "r²SCAN", "before_relaxation": {"source": "a calculated one from the Alexandria database", "space_group": "I-42m", "cell": {"a": 5.779, "c": 11.201}, "sites": [["Cu", "4d", 0, 0.5, 0.25], ["Mg", "2a", 0, 0, 0], ["Ti", "2b", 0, 0, 0.5], ["Se", "8i", 0.2373, 0.2373, 0.3692]]}}, "notes_on_the_results": {"notes": ["Through its 4 Se, Cu shares corners with 4 Cu (Cu–Se–Cu 114°), 4 Mg and 4 Ti. Through its 4 Se, Mg shares corners with 8 Cu and 4 Ti. Through its 4 Se, Ti shares corners with 8 Cu and 4 Mg.", "The formation energy is relative to fcc Cu, hcp Mg, ω-Ti (lower in r²SCAN than its usual form) and trigonal Se.", "The MgSe in the mixture lies 11 meV per atom below a measured form, which is in space group Fm-3m (COD 9008673).", "No moments survive from a start with parallel spins.", "The band gap is direct, at the zone-boundary point k = (0, 0, 1). Here k is in the reciprocal axes of the conventional cell."]}, "run_times": {"relaxation_and_ground_state": ["The learned potential PET-MAD, first guess at the structure, which DFT may not use (8 atoms): 9 s on 4 vCPUs (AMD EPYC).", "r²SCAN single point, 3 runs (8 atoms): from 15 s (200 k-points) to 17 s (256 k-points) on 4 vCPUs (AMD EPYC), summing to 48 s.", "r²SCAN relaxation (8 atoms, 5×5×5 k-mesh, 6 steps): 19 s on 4 vCPUs (AMD EPYC).", "r²SCAN single point with band energies, 2 runs (8 atoms, 147 k-points): 13 s (bands at 3 k-points) and 18 s (bands at 70 k-points) on 4 vCPUs (AMD EPYC).", "Together these used 7.1 vCPU-minutes."]}}